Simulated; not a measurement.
{"formula": "CoGa4", "space_group": "R-3m", "property": "surface energy and work function", "of": {"face": "(1 0 -1 1)", "termination": "Ga, with Ga at 0.82 Å and Co at 1.25 Å beneath it as cut"}, "method": {"name": "r²SCAN on a slab", "program": "dft"}, "notes": ["The cut breaks 20.2 Ga–Ga (2.67 to 2.79 Å) and 8.1 Co–Ga (2.39 Å) bonds per nm², for the two new faces together.", "The slab is bare and stoichiometric. A learned potential (PET-OMat) chose its cut and starting positions, from which r²SCAN relaxed it.", "The remaining notes are on the crystal's structure and ground state.", "r²SCAN puts the magnetic metals Cr, Fe and Co too low in energy beside many of their compounds, so one that has been made can seem unstable, most of all where that element is among its competing phases."], "caution": "Some of these results are doubtful; see the notes after them.", "structure": {"cell": {"a": 3.916, "c": 18.695}, "sites": [["Co", "3a", 0, 0, 0], ["Ga", "6c", 0, 0, 0.1285], ["Ga", "6c", 0, 0, 0.3743]], "relaxed_in": "r²SCAN", "starting_structure": "a calculated one from the Alexandria database", "slab": {"atoms": 25, "thickness_A": 16.7, "surface_cell": {"a": 3.92, "b": 6.63, "gamma": 107.2}}}, "values": {"surface_energy_J_per_m2": null, "work_function_eV": null}, "ground_state": {"method": "r²SCAN", "program": "dft", "energy_above_hull_meV_per_atom": 82, "magnetic_order": "none"}, "notes_on_the_results": {"notes": ["More than 3.5 Å below the face, neighbouring atoms move 2.2 Å against each other as the slab relaxes, so it may no longer be a piece of this crystal. So its figures are unreliable, and none is given as a value.", "The remaining notes are on the crystal's structure and ground state.", "Another structure of this formula, one built by analogy with a form of MnGa₄, in space group Im-3m, lies 13 meV per atom below the crystal."], "on_the_method": {"known_error": "None applies, since it gives no value."}}, "run_times": {"this_property": ["The learned potential PET-OMat, first guess at the structure, which DFT may not use (5 atoms): 8 s on 4 vCPUs (Intel Xeon).", "The learned potential PET-OMat, screening and relaxations of candidate slabs, 4 runs (at most 112 atoms): from 52 s (1 face) to 3.6 min (13 faces) on 16 vCPUs (AMD EPYC), summing to 6.6 min.", "r²SCAN relaxation in a fixed cell (25 atoms, 60 k-points, cell with vacuum, 18 steps): 10 min on 4 vCPUs (Intel Xeon 6975P-C).", "r²SCAN single point, 2 runs: 64 s (5 atoms, 3,920 k-points) and 3.7 min (25 atoms, 196 k-points, cell with vacuum) on 4 vCPUs (Intel Xeon 6975P-C).", "r²SCAN relaxation in a fixed cell, 2 runs (60 k-points, cell with vacuum, 6 steps): 45 s (25 atoms) and 1.7 min (20 atoms) on 16 vCPUs.", "r²SCAN single point, 3 runs: from 27 s (20 atoms, 112 k-points, cell with vacuum) to 96 s (25 atoms, 126 k-points, cell with vacuum) on 16 vCPUs, summing to 2.9 min.", "r²SCAN single point (5 atoms, 2,646 k-points): 1.8 min on 4 vCPUs (Intel Xeon).", "Together these used 4.3 vCPU-hours.", "These runs were for 3 cuts of its faces together."]}}